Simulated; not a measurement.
{"series": "Interstitial O at the 90° Shockley partial (double period) in diamond-cubic elements", "what_changes": "the host", "about": "These values are gathered from the members' own records, and the series may have further members that aren't given here. A pair of members is compared in the methods that have both. The methods disagree on it if two put it in opposite orders, each by more than any stated margin, and it's otherwise too close to tell if one is within that margin. Signs are counted likewise. A percentage is null where the mean size is within the margin. Agreement between methods doesn't show that they're right.", "quantities": [{"quantity": "the binding energy at the best place found, with the Fermi level at mid-gap unless a note says otherwise, in eV (positive for attraction)", "methods_and_checks": ["Plane-wave PAW DFT, on periodic arrays of dislocations 1 to 4 nm apart. r²SCAN relaxed the structures, and the other methods are single points. This kind of calculation missed its small check against measurements. In Si, r²SCAN binds neutral O 44% and neutral B 90% more strongly than measured, and neutral Au 53% more weakly, though measurements average over sites. A weaker check of sites, mostly against images of nitride alloys, passed with 9 of 10: in eight cases in GaN, AlN and diamond (four from one experiment) r²SCAN puts the solute on the observed side of the core, as its size alone would, and in GaN it picks the dislocation that gathers more Al, but not the one that gathers more Mg. Binding energies in other hosts, and the charge levels, are unchecked."], "members": [{"member": "diamond", "r²SCAN": 5.88, "HSE06": 5.84, "dielectric-dependent r²SCAN hybrid": 5.96}, {"member": "Si", "note": "Its record lists doubts.", "r²SCAN": 1.06, "HSE06": 1.07, "dielectric-dependent r²SCAN hybrid": 1.09}, {"member": "Ge", "note": "Its record lists doubts.", "r²SCAN": 0.95, "HSE06": 0.98, "dielectric-dependent r²SCAN hybrid": 0.98}], "agreement": {"margin": 0.03, "all methods": {"on_each_member's_sign": {"agree": 3, "disagree": 0}, "on_each_pair's_order": {"agree": 3, "disagree": 0}}, "HSE06 against r²SCAN": {"on_each_member's_sign": {"agree": 3, "disagree": 0}, "on_each_pair's_order": {"agree": 3, "disagree": 0}, "mean_difference": 0.0, "mean_absolute_difference_as_percent_of_the_mean_size": 1.0, "mean_absolute_difference_in_changes_between_members_as_percent_of_their_mean_size": 1.4}, "dielectric-dependent r²SCAN hybrid against r²SCAN": {"on_each_member's_sign": {"agree": 3, "disagree": 0}, "on_each_pair's_order": {"agree": 3, "disagree": 0}, "mean_difference": 0.0467, "mean_absolute_difference_as_percent_of_the_mean_size": 1.8, "mean_absolute_difference_in_changes_between_members_as_percent_of_their_mean_size": 1.0}}}]}